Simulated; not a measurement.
{"formula": "Ni4Pd5Cu", "space_group": "P4/mmm", "property": "relaxed structure and formation energy", "method": {"name": "r²SCAN", "program": "dft", "known_error": "On magnetic metals in our tests, it missed measured formation enthalpies by 0.08 eV per atom and volumes by 2% on average. Its competing phases and elements may have used any of our builds. Put on one zero, their energies agreed within 0.13 meV per atom in nine of ten, but about one magnetic run in fifty ended in another state."}, "notes": ["A learned potential took the relaxation's first steps, and DFT finished it. No distortion of lower symmetry was looked for, except any that an order of spins or orbitals brings, so the crystal may be unstable against one.", "The hull is built from a list of measured and predicted phases of these elements, in the same method. Most of those were relaxed by a learned potential and then loosely by DFT, which in a few left the potential's cell as it was.", "In our tests the cohesive energies of 22 transition metals missed by 0.4 eV per atom on average, and a compound carries its elements' errors in proportion.", "The states at the Fermi level are averaged over about 0.1 eV.", "A label such as Ni1 counts that element's sites, in the structure's order.", "The formation energy is relative to ferromagnetic fcc Ni, fcc Pd (ferromagnetic in r²SCAN, unlike the real metal; the moments lower that metal by about 10 meV per Pd atom) and fcc Cu.", "Our list of phases has no other structure of this formula, so none was compared.", "r²SCAN can give a metal moments that are too large, or that the real one lacks, and can choose the wrong order."], "caution": "Some of these results are doubtful; see the notes after them.", "structure": {"cell": {"a": 2.705, "c": 17.765}, "sites": [["Ni", "2g", 0, 0, 0.0995], ["Ni", "2g", 0, 0, 0.2993], ["Pd", "1c", 0.5, 0.5, 0], ["Pd", "2h", 0.5, 0.5, 0.1997], ["Pd", "2h", 0.5, 0.5, 0.398], ["Cu", "1b", 0, 0, 0.5]], "relaxed_in": "r²SCAN", "before_relaxation": {"source": "a calculated one from the Alexandria database", "space_group": "P4/mmm", "cell": {"a": 2.992, "c": 15.007}, "sites": [["Ni", "2g", 0, 0, 0.0992], ["Ni", "2g", 0, 0, 0.2979], ["Pd", "1c", 0.5, 0.5, 0], ["Pd", "2h", 0.5, 0.5, 0.1989], ["Pd", "2h", 0.5, 0.5, 0.3975], ["Cu", "1b", 0, 0, 0.5]]}}, "values": {"formation_energy_eV_per_atom": 0.008, "energy_above_hull_meV_per_atom": 45, "cohesive_energy_eV_per_atom": 4.29, "band_gap_eV": 0.0, "states_at_fermi_level_per_eV_per_atom": 1.12, "unenhanced_sommerfeld_coefficient_mJ_per_K2_per_mol_of_atoms": 2.65, "density_g_per_cm3": 10.61, "volume_Å3_per_atom": 12.99, "magnetic_order": "ferromagnetic", "kind_of_order_is_decided_in_this_method": false, "net_moment_μB_per_formula_unit": 5.06, "dimensions_of_bonding": 3, "is_polar": false, "nearest_neighbours_Å": {"Ni–Pd": 2.59, "Pd–Cu": 2.63}, "neighbours": {"Ni1": "8 Pd (4 at 2.60 and 4 at 2.61 Å) and 4 Ni at 2.70 Å [cuboctahedron]", "Ni2": "8 Pd (4 at 2.59 and 4 at 2.61 Å) and 4 Ni at 2.70 Å [cuboctahedron]", "Pd1": "8 Ni at 2.60 Å and 4 Pd at 2.70 Å [cuboctahedron]", "Pd2": "8 Ni at 2.61 Å and 4 Pd at 2.70 Å [cuboctahedron]", "Pd3": "4 Ni at 2.59 Å, 4 Cu at 2.63 Å and 4 Pd at 2.70 Å [cuboctahedron]", "Cu": "8 Pd at 2.63 Å and 4 Cu at 2.70 Å [cuboctahedron]"}, "shortest_distances_of_other_pairs_Å": {"Ni–Cu": 3.57}, "lowest_mixture_of_other_formulas": [{"formula": "NiPd3", "space_group": "P4/mmm", "share_of_atoms": 0.533, "formation_energy_eV_per_atom": -0.023, "structure_is_by_analogy": true}, {"formula": "Ni", "share_of_atoms": 0.267}, {"formula": "PdCu", "space_group": "Pm-3m", "share_of_atoms": 0.2, "formation_energy_eV_per_atom": -0.124, "structure_is_from": "the Materials Project"}], "energy_above_that_mixture_meV_per_atom": 45}, "notes_on_the_results": {"notes": ["The crystal's relaxation moved far from the starting structure.", "The magnetic order is undecided, since the lowest states are too close to rank with confidence."]}, "run_times": {"relaxation_and_ground_state": ["The learned potential PET-OMat, first guess at the structure, which DFT may not use (10 atoms): 9 s on 4 vCPUs (AMD EPYC).", "r²SCAN single point, 22 runs: from 11 s (10 atoms, 288 k-points, spin-polarised, light settings) to 73 s (10 atoms, 676 k-points, spin-polarised) on 4 vCPUs, summing to 16 min.", "r²SCAN single point, 13 runs (spin-polarised): from 15 s (20 atoms, 162 k-points, light settings) to 61 s (40 atoms, 64 k-points, light settings) on 16 vCPUs (Intel Xeon), summing to 6.2 min.", "r²SCAN relaxation, 2 runs (10 atoms, spin-polarised): 18 s (392 k-points, 4 steps) and 42 s (324 k-points, 12 steps) on 16 vCPUs (Intel Xeon).", "r²SCAN single point, 2 runs (20 atoms, spin-polarised, light settings): 20 s (144 k-points) and 42 s (162 k-points) on 16 vCPUs (Intel Xeon).", "r²SCAN single point, 3 runs (10 atoms, 288 k-points, spin-polarised, light settings): 34 to 66 s each on 4 vCPUs, summing to 2.5 min.", "r²SCAN single point with band energies (10 atoms, 676 k-points, bands at 198 k-points, spin-polarised): 55 s on 16 vCPUs (Intel Xeon).", "Together these used 3.7 vCPU-hours."]}}